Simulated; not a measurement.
{"formula": "SnF3", "space_group": "Fm-3m", "property": "Seebeck coefficient against doping and temperature", "of": {"carriers": "holes"}, "method": {"name": "Boltzmann equation at a constant relaxation time, on HSE06's bands with spin–orbit coupling, as our own script fitted them to its levels and r²SCAN's", "program": "The DFT code and BoltzTraP2 26.3.1"}, "notes": ["BoltzTraP2 interpolated the bands from 142 k-points that symmetry leaves distinct, and misses further points near the edges by about 1 meV.", "Each mass is that of one parabolic band with as many holes and the same conductivity or Seebeck coefficient.", "While one sign of carrier conducts, the coefficient depends on how the relaxation time changes with energy, and not on its length. The second set of values has scattering in proportion to the density of states, which in doped crystals missed measurements by more, nearly always falling short, and sometimes had the wrong sign.", "The highest power factor is sought among the dopings of 10¹⁷ to 10²¹ per cm³ that give the coefficient the carriers' own sign, and leave the Fermi level within 0.5 eV of the gap.", "Doping only moves the Fermi level in the static crystal's bands, which is crude at 10²¹ per cm³. Phonon drag and polarons are left out, and whether the crystal can be so doped or so heated isn't calculated.", "The remaining notes are on the crystal's structure and ground state.", "A real form can lie above another if it is made at high pressure or temperature. DFT can also misrank two forms, as r²SCAN puts rutile above anatase, and hcp Co above bcc.", "The gap of a halide in r²SCAN is typically 25 to 35% too narrow, by our tests."], "caution": "Some of these results are doubtful; see the notes after them.", "structure": {"cell": {"a": 8.703}, "sites": [["Sn", "4a", 0, 0, 0], ["Sn", "4b", 0.5, 0.5, 0.5], ["F", "24e", 0.2273, 0, 0]], "relaxed_in": "r²SCAN", "starting_structure": "a calculated one from the Materials Project"}, "values": {"net_doping_per_cm3": [1e+18, 1e+19, 1e+20, 1e+21], "seebeck_coefficient_microvolt_per_K": {"300 K": [700, 502, 303, 104], "600 K": [748, 550, 351, 150], "900 K": [773, 575, 376, 174]}, "seebeck_coefficient_with_scattering_by_density_of_states_microvolt_per_K": {"300 K": [704, 506, 309, 116], "600 K": [761, 562, 364, 163], "900 K": [788, 590, 391, 190]}, "conductivity_over_relaxation_time_1e18_per_ohm_m_s": {"300 K": [0.023, 0.23, 2.3, 23], "600 K": [0.022, 0.22, 2.2, 22], "900 K": [0.022, 0.22, 2.2, 21]}, "fermi_level_below_the_valence_band_top_eV": {"300 K": [-0.16, -0.1, -0.03, 0.05], "600 K": [-0.35, -0.23, -0.11, 0.04], "900 K": [-0.56, -0.38, -0.2, 0.01]}, "conductivity_mass_in_electron_masses": {"300 K": [1.2, 1.2, 1.2, 1.2], "600 K": [1.3, 1.3, 1.3, 1.3], "900 K": [1.3, 1.3, 1.3, 1.3]}, "seebeck_mass_in_electron_masses": {"300 K": [5.0, 5.0, 4.8, 3.8], "600 K": [3.6, 3.6, 3.5, 3.0], "900 K": [2.9, 2.9, 2.9, 2.5]}, "highest_power_factor_over_relaxation_time_1e10_W_per_m_K2_s": {"300 K": 31, "600 K": 51, "900 K": 64}, "doping_at_that_power_factor_per_cm3": {"300 K": 4e+20, "600 K": 7e+20, "900 K": 9e+20}, "seebeck_coefficient_at_that_power_factor_microvolt_per_K": {"300 K": 177, "600 K": 180, "900 K": 184}, "gap_of_these_bands_eV": 4.12}, "ground_state": {"method": "r²SCAN", "program": "dft", "energy_above_hull_meV_per_atom": 36, "magnetic_order": "none"}, "notes_on_the_results": {"notes": ["The bands are r²SCAN's, corrected by a fit to HSE06's own levels at 52 k-points. Near the edges the fit misses a point that is left out of it by about 1 meV, on average.", "The bands have a gap of 4.12 eV, against a gap of 3.37 eV in r²SCAN with spin–orbit coupling.", "Within 0.3 eV of their top, the valence bands have maxima at X (one valley). Valleys with a barrier of under 15 meV between them count as one.", "The remaining notes are on the crystal's structure and ground state.", "The crystal lies 36 meV per atom above another structure of this formula, one built by analogy with a form of SnGeF₆, in space group C2/c."], "on_the_method": {"known_error": "In our only tests with gaps over 1 eV in r²SCAN, on three oxides and TiCoSb, whose gaps reach 2.2 eV, it fell short of all 14 measured coefficients, typically by a third."}}, "run_times": {"this_property": ["r²SCAN+SOC single point with band energies, 2 runs (8 atoms, 4×4×4 k-mesh): 4 s (bands at 4 k-points) and 6 s (bands at 16 k-points) on 4 vCPUs (AMD EPYC).", "r²SCAN+SOC single point with band energies, 2 runs (8 atoms, 4×4×4 k-mesh): 11 s (bands at 77 k-points) and 14 s (bands at 85 k-points) on 16 vCPUs (AMD EPYC).", "Gaussian-process model of a hybrid's correction to the bands, 3 runs: 2 s each on 4 vCPUs (AMD EPYC), summing to 6 s.", "HSE06+SOC single point with band energies, 2 runs (8 atoms, 3×3×3 k-mesh, light settings): 54 s (bands at 20 k-points) and 75 s (bands at 28 k-points) on 16 vCPUs (AMD EPYC).", "BoltzTraP2, band interpolation and Boltzmann transport (8 atoms, 2 bands, 142 irreducible k-points): 6 s on 4 vCPUs (AMD EPYC).", "BoltzTraP2, band interpolation and search for valleys (8 atoms, 2 bands, 142 irreducible k-points): 4 s on 4 vCPUs (AMD EPYC).", "Together these used 43 vCPU-minutes."]}}